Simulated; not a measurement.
{"formula": "Rb2KYF6", "space_group": "Fm-3m", "property": "phonon spectrum", "method": {"name": "harmonic phonons by finite displacements in r²SCAN", "program": "Our DFT code for the forces and phonopy 4.13 for the interpolation, with our own scripts for the force constants and sums", "known_error": "In our tests of r²SCAN, 11 of 136 crystals with a measured structure had an imaginary mode, and in 7 crystals whose lowest mode was at 20i to 73i cm⁻¹, VASP's lay within 9 cm⁻¹ of it."}, "notes": ["The force constants are from frozen waves at 8 distinct wavevectors, on a superlattice that is at least 26 Å across.", "The LO–TO splitting is from Born charges and ε∞ found by perturbation theory in our DFT code with r²SCAN.", "The zone's boundary is listed only where a wave doubles the cell.", "The dispersion's lines are in the reciprocal axes of the conventional cell, and run from Γ up to the wave that doubles the primitive cell. At ζ = 0 the longitudinal modes have their shift for that direction.", "A negative frequency is an imaginary one.", "The remaining notes are on the crystal's structure and ground state.", "The gap of a halide in r²SCAN is typically 25 to 35% too narrow, by our tests."], "caution": "Some of these results are doubtful; see the notes after them.", "structure": {"cell": {"a": 9.317}, "sites": [["Rb", "8c", 0.25, 0.25, 0.25], ["K", "4a", 0, 0, 0], ["Y", "4b", 0.5, 0.5, 0.5], ["F", "24e", 0.2685, 0, 0]], "relaxed_in": "r²SCAN", "starting_structure": "a calculated one from the Materials Cloud three-dimensional crystals database, as copied in the data set Massive Atomic Diversity"}, "values": {"has_imaginary_modes": true, "most_imaginary_frequency_cm-1": -92, "most_imaginary_at": "Γ", "highest_frequency_cm-1": 506, "optical_frequencies_at_gamma_cm-1": [-92, -92, -92, -32, -32, -32, 6, 6, 6, 40, 40, 40, 142, 142, 142, 178, 178, 178, 217, 217, 217, 414, 414, 430, 430, 430, 506], "frequencies_at_zone_boundary_cm-1": {"X": [-90, -55, -55, -42, -42, 18, 18, 25, 36, 36, 62, 73, 73, 86, 86, 136, 136, 143, 143, 149, 195, 226, 226, 252, 414, 431, 431, 439, 452, 501], "L": [-80, -73, -73, -32, -32, -19, 24, 24, 30, 30, 35, 49, 92, 92, 101, 158, 158, 167, 179, 179, 180, 180, 207, 209, 419, 419, 426, 426, 493, 505]}, "dispersion_cm-1": {"(ζ, 0, 0)": {"ζ = 0": [-92, -92, -92, -31, -31, 0, 0, 0, 6, 6, 6, 40, 40, 40, 81, 142, 142, 178, 178, 178, 186, 217, 217, 218, 414, 414, 430, 430, 494, 506], "ζ = 1/2": [-91, -77, -77, -35, -35, 9, 9, 20, 21, 21, 53, 59, 64, 64, 103, 138, 138, 164, 164, 174, 186, 216, 222, 222, 414, 421, 431, 431, 481, 505], "ζ = 1": [-90, -55, -55, -42, -42, 18, 18, 25, 36, 36, 62, 73, 73, 86, 86, 136, 136, 143, 143, 149, 195, 226, 226, 252, 414, 431, 431, 439, 452, 501]}, "(ζ, ζ, 0)": {"ζ = 0": [-92, -92, -92, -31, -31, 0, 0, 0, 6, 6, 6, 40, 40, 40, 81, 142, 142, 178, 178, 178, 186, 217, 217, 218, 414, 414, 430, 430, 494, 506], "ζ = 1/2": [-79, -75, -74, -31, -22, -19, 14, 19, 29, 33, 45, 66, 71, 88, 96, 136, 162, 162, 174, 174, 183, 183, 213, 233, 418, 419, 426, 432, 484, 504], "ζ = 1": [-90, -55, -55, -42, -42, 18, 18, 25, 36, 36, 62, 73, 73, 86, 86, 136, 136, 143, 143, 149, 195, 226, 226, 252, 414, 431, 431, 439, 452, 501]}, "(ζ, ζ, ζ)": {"ζ = 0": [-92, -92, -92, -31, -31, 0, 0, 0, 6, 6, 6, 40, 40, 40, 81, 142, 142, 178, 178, 178, 186, 217, 217, 218, 414, 414, 430, 430, 494, 506], "ζ = 1/4": [-87, -83, -83, -31, -31, -9, -9, 20, 27, 32, 32, 48, 66, 66, 84, 152, 152, 170, 170, 174, 196, 206, 206, 214, 416, 416, 428, 428, 493, 506], "ζ = 1/2": [-80, -73, -73, -32, -32, -19, 24, 24, 30, 30, 35, 49, 92, 92, 101, 158, 158, 167, 179, 179, 180, 180, 207, 209, 419, 419, 426, 426, 493, 505]}}, "density_of_states": {"bin_width_cm-1": 40, "percent_of_modes": [12, 10, 7, 10, 12, 8, 1, 0, 0, 0, 13, 2, 5], "percent_imaginary": 20.5}, "mean_frequency_cm-1": null, "zero_point_energy_meV_per_atom": null, "vibrational_entropy_J_per_K_mol_atoms": null, "isochoric_heat_capacity_J_per_K_mol_atoms": null}, "ground_state": {"method": "r²SCAN", "program": "our DFT code", "energy_above_hull_meV_per_atom": 37, "magnetic_order": "none"}, "notes_on_the_results": {"notes": ["There are imaginary modes at 8 of the 8 wavevectors that were calculated. The lowest calculated mode is 92i cm⁻¹ at Γ. It has 100% of its kinetic energy on F. F moves furthest. So the crystal would distort at 0 K, unless zero-point motion prevents it. Heat can make such a structure stable, which harmonic phonons can't show.", "The optical frequencies at Γ are without the shift of the longitudinal modes, which takes none above the highest.", "The sums over the modes don't count as values, since they need every mode to be real. With every imaginary mode, which is 20.5% of all, taken as a real one of the same size, the sums over the zone give a mean frequency of 169 cm⁻¹, a zero-point energy of 31.4 meV per atom, and at 298 K an entropy of 43.3 and a heat capacity of 22.8 J/(K·mol of atoms). The lowest gap in the spectrum runs from 103 to 135 cm⁻¹.", "The remaining notes are on the crystal's structure and ground state.", "Another structure of this formula, one from the Materials Project in space group P2_1/c, lies 31 meV per atom below the crystal."]}, "run_times": {"this_property": ["Our DFT code, r²SCAN single point, 13 runs: from 8 s (10 atoms, 4×4×4 k-mesh) to 33 s (20 atoms, 32 k-points) on 4 vCPUs (Intel Xeon), summing to 5.5 min.", "Our DFT code, r²SCAN single point, 25 runs (40 atoms, 16 k-points): 7 to 35 s each on 16 vCPUs, summing to 9.2 min.", "Our DFT code, r²SCAN DFPT permittivity and Born charges with their ground state (10 atoms, 4×4×4 k-mesh, further k-points of its own for the field's response): 15 s on 4 vCPUs (Intel Xeon).", "phonopy, phonon spectrum and thermal properties from given force constants (10 atoms): 3 s on 4 vCPUs (AMD EPYC).", "phonopy, phonon density of states from given force constants (10 atoms): 4 s on 4 vCPUs (AMD EPYC).", "phonopy, phonon dispersion from given force constants (10 atoms): 2 s on 4 vCPUs (AMD EPYC).", "Together these used 2.8 vCPU-hours."]}}